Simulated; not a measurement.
{"title": "C (second layer) + Si (top layer) → C (top layer) + Si (second layer), on H-covered Si(001)-2×1, strained by −3.0% in its plane", "sort": "direct exchange between the top two layers", "process": "epitaxy on Si from the vapour, or its doping, pretreatment or contamination", "equation": "C (second layer) + Si (top layer) → C (top layer) + Si (second layer)", "surface": "H-covered Si(001)-2×1, strained by −3.0% in its plane: rows of dimers, eight to a cell. Each dangling bond bears H.", "series": [{"series": "direct exchange between the top two layers, as the strain changes (dopant: C; crystal: Si; face: (001)-2×1; cover: H)", "what_changes": "the strain", "here": "strained by −3.0% in its plane"}, {"series": "direct exchange between the top two layers, as the cover changes (dopant: C; crystal: Si; face: (001)-2×1; strain: strained by −3.0% in its plane)", "what_changes": "the cover", "here": "H"}, {"series": "direct exchange between the top two layers, as the dopant changes (crystal: Si; face: (001)-2×1; cover: H; strain: strained by −3.0% in its plane)", "what_changes": "the dopant", "here": "C"}], "method": {"slab": "The slab has 7 atomic layers, and was built, before its strain, at the bulk's r²SCAN+rVV10 lattice constants. Its lowest two layers are held, as is the underside's ending of H. The top's reconstruction and cover were chosen, and weren't tested against others. For this record DFT relaxed all but the 64 held atoms of the slab's 160 (Si₁₁₁CH₄₈), in a periodic cell of 14.91 by 14.91 Å at 90° (2.22 nm²) that is 22.5 Å high.", "dft": "Plane-wave PAW DFT in our DFT code, with a cutoff of 510 eV (around which the plane waves fade out), the single k-point (0.25, 0.25), Gaussian smearing of 0.02 eV and a dipole correction. Structures were converged on r²SCAN+rVV10's own forces, to 0.03 eV/Å unless a doubt says otherwise, by our optimiser, in which a learned potential only chooses the next point. Each energy is then a single point with a search for lower electronic states, magnetic ones included. The values in HSE06-D3(BJ), rev-vdW-DF2 and RPBE are such single points on r²SCAN+rVV10's structures, and not those methods' own minima or saddles. RPBE has no dispersion term, so can put a state that dispersion binds, as it does a large adsorbed molecule, far too high.", "search": "Paths were searched with the potential PET-MAD (PET-MAD-S 1.6, learned from r²SCAN without spin), with D3(BJ) added. It relaxed 32 chains of images to 2 given ends, and found 30 paths, repeats included. 3 of the lowest paths were then tried in DFT. The record gives one that runs downhill from the gas if there is one, and otherwise the lowest, preferring those without side reactions. Each saddle has a negative curvature in DFT, and was followed down on both sides. A lower path, or another reaction altogether, may exist.", "clusters": "A value “on a cluster” is the slab's in HSE06-D3(BJ), plus the named method's less HSE06-D3(BJ)'s on CH30Si25, which is cut from each structure around the reacting atoms, with H on its 24 cut bonds. A gas is its own cluster. Those runs are our DFT code's, all-electron and scalar-relativistic, with the functionals in x2c-TZVPPall with added diffuse functions, and with no counterpoise correction. Whatever the cluster leaves out, such as most of a molecule's binding by dispersion, stays the hybrid's. As a test of the cut, the change from r²SCAN+rVV10 to HSE06-D3(BJ) in the barrier differs by 0.02 eV between cluster and slab, or 1% of that value.", "zero_point_terms": "They are harmonic, from the vibrations of 10 atoms at and around the reacting bonds, with all the others held. Each is for r²SCAN+rVV10's own states, and needn't suit a method whose value is between others.", "warnings": "The optimiser's points go through the program's interface for dynamics, which can warn of a trajectory's energy whenever the search jumps to an unrelated structure. A real change of electronic state at a given structure shows against its single point, and is then listed as a doubt."}, "known_errors": ["This sort of step hasn't been checked against measurements. Where 17 of our saddles' energies from the gas were set against experiments, mostly for small molecules on silicon and metals, r²SCAN+rVV10 was off by 0.38 eV on average (70% of their mean size), and too low in 16. On the same structures the error was 0.30 eV (55%) in rev-vdW-DF2, 0.28 eV (51%) in RPBE.", "In 94 random steps of this kind, a second search with two to four times the tries found a path more than 0.1 eV lower, or one with no barrier, in 6, where barriers averaged 1.0 eV. Six slower ones hadn't ended, and neither search can find a mechanism that wasn't among its routes.", "On our structures, mostly of non-metals, VASP's single points repeated 133 of r²SCAN+rVV10's barriers to 0.008 eV on average (1% of their mean size), and 159 reaction energies to 0.012 eV (1%). A finer k-mesh moved such values by under 0.01 eV on average (under 1%), and by 0.17 eV at most.", "Energies are electronic ones, extrapolated to no smearing, with no zero-point, thermal or entropy terms and no spin–orbit coupling. They hold for this slab and coverage, and the slab's size wasn't varied for this case."], "reacting_bonds": {"site_and_mechanism": "the two bonded atoms swap places directly, with no adatom or vacancy to help"}, "outcome": "Three saddles were found on the path.", "values": [{"quantity": "barrier", "definition": "The energy of saddle 2 less that of the surface before the step. It's the path's largest rise from a minimum to a later saddle.", "eV": {"r²SCAN+rVV10": 3.26, "HSE06-D3(BJ)": 3.23, "rev-vdW-DF2": 3.02, "RPBE": 3.03, "ωB97M-V on a cluster": 3.4}, "agreement": "The slab's 3 methods with dispersion span 0.24 eV, or 7% of r²SCAN+rVV10's value.", "zero_point_term_to_add_eV": {"r²SCAN+rVV10": -0.01}}, {"quantity": "reverse barrier", "definition": "The energy of saddle 2 less that of the path's end. It's the largest such rise on the way back from the path's end.", "eV": {"r²SCAN+rVV10": 3.45, "HSE06-D3(BJ)": 3.47, "rev-vdW-DF2": 3.16, "RPBE": 3.26, "ωB97M-V on a cluster": 3.52}, "agreement": "The slab's 3 methods with dispersion span 0.31 eV, or 9% of r²SCAN+rVV10's value.", "zero_point_term_to_add_eV": {"r²SCAN+rVV10": -0.09}}, {"quantity": "reaction energy", "definition": "The energy of the path's end less that of the surface before the step. It's negative where the step releases energy. The product is the minimum in which this path ends, and may not be the lowest.", "eV": {"r²SCAN+rVV10": -0.19, "HSE06-D3(BJ)": -0.24, "rev-vdW-DF2": -0.14, "RPBE": -0.22, "ωB97M-V on a cluster": -0.12}, "agreement": "The slab's 3 methods with dispersion agree on the sign, and span 0.10 eV, or 53% of r²SCAN+rVV10's value. RPBE, without dispersion, has the same sign as r²SCAN+rVV10.", "zero_point_term_to_add_eV": {"r²SCAN+rVV10": 0.08}}], "rate_constants": {"about": "log₁₀ of rates in s⁻¹ over one saddle at one site, by harmonic transition-state theory. Each takes its method's energies, and r²SCAN+rVV10's quantum vibrations of the atoms that the zero-point terms cover, with those under 50 cm⁻¹ raised to that. The spread is that of the methods with dispersion. It isn't the whole error, since tunnelling, other paths, anharmonic motion and the other atoms' entropy are left out. None is given where a barrier is too low for the theory, or from a molecule that the method binds by under 3kT. They haven't been checked against measurements, and aren't rates of growth or etching.", "tables": [{"of": "From the surface before the step over saddle 2.", "rates": [{"celsius": 400, "log10_per_second": {"r²SCAN+rVV10": -10.9, "HSE06-D3(BJ)": -10.7, "rev-vdW-DF2": -9.1, "RPBE": -9.2, "ωB97M-V on a cluster": -11.9}, "spread_in_decades": 2.8}, {"celsius": 600, "log10_per_second": {"r²SCAN+rVV10": -5.2, "HSE06-D3(BJ)": -5.0, "rev-vdW-DF2": -3.8, "RPBE": -3.9, "ωB97M-V on a cluster": -6.0}, "spread_in_decades": 2.2}, {"celsius": 800, "log10_per_second": {"r²SCAN+rVV10": -1.7, "HSE06-D3(BJ)": -1.5, "rev-vdW-DF2": -0.6, "RPBE": -0.6, "ωB97M-V on a cluster": -2.3}, "spread_in_decades": 1.7}, {"celsius": 1000, "log10_per_second": {"r²SCAN+rVV10": 0.8, "HSE06-D3(BJ)": 0.9, "rev-vdW-DF2": 1.7, "RPBE": 1.7, "ωB97M-V on a cluster": 0.2}, "spread_in_decades": 1.5}]}, {"of": "Backwards from the path's end over saddle 2.", "rates": [{"celsius": 400, "log10_per_second": {"r²SCAN+rVV10": -11.6, "HSE06-D3(BJ)": -11.7, "rev-vdW-DF2": -9.4, "RPBE": -10.1, "ωB97M-V on a cluster": -12.1}, "spread_in_decades": 2.7}, {"celsius": 600, "log10_per_second": {"r²SCAN+rVV10": -5.7, "HSE06-D3(BJ)": -5.8, "rev-vdW-DF2": -4.0, "RPBE": -4.6, "ωB97M-V on a cluster": -6.1}, "spread_in_decades": 2.1}, {"celsius": 800, "log10_per_second": {"r²SCAN+rVV10": -2.0, "HSE06-D3(BJ)": -2.1, "rev-vdW-DF2": -0.7, "RPBE": -1.1, "ωB97M-V on a cluster": -2.3}, "spread_in_decades": 1.6}, {"celsius": 1000, "log10_per_second": {"r²SCAN+rVV10": 0.5, "HSE06-D3(BJ)": 0.4, "rev-vdW-DF2": 1.7, "RPBE": 1.3, "ωB97M-V on a cluster": 0.3}, "spread_in_decades": 1.4}]}]}, "notes": ["Where two minima follow each other on the path, the saddle between them wasn't located. They can differ in conformation or in bonding.", "HSE06-D3(BJ)'s values, and those on a cluster that build on them, are less sure, since the program warned of saddle 2 (dispersion reference change).", "ωB97M-V on a cluster gave no energy for saddle 3. A closed shell or a doublet on the cluster can't stand for the slab's spin."], "states": {"about": "All of these are r²SCAN+rVV10's, unless a key names another method. An atom's number is its place in the cell, and a bonded neighbour is any atom within about 1.3 times the sum of the covalent radii, which at a saddle can be a mere contact. Energies count from the surface before the step, with any arriving gas far away. An imaginary wavenumber is from DFT's curvature along a direction that the optimiser's model gave, so its size is a lower limit. Stiff vibrations are the harmonic ones above 1300 cm⁻¹, of the atoms around the reacting bonds alone. Bader's charges are left out where their basins were doubtful, and on a slab with covalent bonds between like atoms, where their signs can mislead. Löwdin's are on another scale, and are too positive by the electrons that their orbitals miss, as their mean shows. Atoms' moments are Hirshfeld's. A slab's gap and edges are those of the whole thin slab at its k-points, surface states and underside included, so they aren't the material's own. Those points omit Γ, so they can overstate even the slab's gap, and serve only to compare states. The dipole is the whole cell's, and is positive where its positive end is on top.", "in_order": [{"state": "the surface before the step", "is": "a minimum", "energy_eV": 0.0, "stiff_vibrations_per_cm": [2155, 2161, 2166], "bonded_neighbours_Å": {"C23": "Si39 1.94, Si7 1.94, Si11 1.94, Si38 1.96", "Si11": "H159 1.49, C23 1.94, Si27 2.36, Si12 2.41"}, "loewdin_charges_e": {"C23": -0.85, "Si11": 0.42, "mean of all atoms": 0.04}, "gap_eV": {"r²SCAN+rVV10": 1.76, "HSE06-D3(BJ)": 2.24}, "band_edges_from_the_vacuum_eV": {"r²SCAN+rVV10": {"highest_filled": -5.15, "lowest_empty": -3.39}, "HSE06-D3(BJ)": {"highest_filled": -5.41, "lowest_empty": -3.16}}, "dipole_e_Å": 0.26}, {"state": "the path's start", "is": "a minimum", "energy_eV": 0.0}, {"state": "saddle 1", "is": "a saddle", "energy_eV": 2.43, "imaginary_wavenumber_per_cm": 1027, "stiff_vibrations_per_cm": [1923, 2147, 2160], "bonded_neighbours_Å": {"C23": "Si39 1.91, Si7 1.92, Si38 1.93", "Si11": "H159 1.54, Si27 2.32, Si12 2.39"}, "loewdin_charges_e": {"C23": -0.75, "Si11": 0.11, "mean of all atoms": 0.04}, "gap_eV": {"r²SCAN+rVV10": 1.48, "HSE06-D3(BJ)": 1.93}, "dipole_e_Å": 0.24, "other_bonds_since_the_reactants": "Si11–C23 parted"}, {"state": "intermediate 1", "is": "a minimum", "energy_eV": 1.76, "other_bonds_since_the_reactants": "C23–H159 formed, and Si11–C23 and Si11–H159 parted"}, {"state": "saddle 2", "is": "a saddle", "energy_eV": 3.26, "imaginary_wavenumber_per_cm": 448, "stiff_vibrations_per_cm": [2151, 2158, 2945], "bonded_neighbours_Å": {"C23": "H159 1.10, Si7 1.94, Si38 1.97, Si11 2.17, Si39 2.41", "Si11": "C23 2.17, Si27 2.35, Si12 2.37"}, "loewdin_charges_e": {"C23": -0.81, "Si11": 0.01, "mean of all atoms": 0.04}, "gap_eV": {"r²SCAN+rVV10": 0.91, "HSE06-D3(BJ)": 1.29}, "dipole_e_Å": 0.16, "other_bonds_since_the_reactants": "C23–H159 formed, and Si11–H159 parted"}, {"state": "intermediate 2", "is": "a minimum", "energy_eV": 1.26, "other_bonds_since_the_reactants": "Si11–Si39 and C23–H159 formed, and Si11–H159 and C23–Si39 parted"}, {"state": "intermediate 3", "is": "a minimum", "energy_eV": 1.59, "other_bonds_since_the_reactants": "Si11–Si38, Si11–Si39, Si12–C23 and C23–H159 formed, and Si11–Si12, Si11–H159, C23–Si38 and C23–Si39 parted"}, {"state": "saddle 3", "is": "a saddle", "energy_eV": 3.01, "imaginary_wavenumber_per_cm": 271, "stiff_vibrations_per_cm": [2160, 2175, 3090], "bonded_neighbours_Å": {"C23": "H159 1.09, Si11 1.86, Si12 1.92, Si7 2.13", "Si11": "C23 1.86, Si39 2.29, Si38 2.34, Si7 2.41"}, "loewdin_charges_e": {"C23": -0.78, "Si11": 0.34, "mean of all atoms": 0.04}, "moments_muB": {"cell": 0.0, "Si27": -0.37, "Si19": 0.13, "Si11": 0.12}, "gap_eV": {"r²SCAN+rVV10": 0.46, "HSE06-D3(BJ)": 0.71}, "dipole_e_Å": 0.28, "other_bonds_since_the_reactants": "Si7–Si11, Si11–Si38, Si11–Si39, Si12–C23 and C23–H159 formed, and Si11–Si12, Si11–Si27, Si11–H159, C23–Si38 and C23–Si39 parted"}, {"state": "the path's end", "is": "a minimum", "energy_eV": -0.19, "stiff_vibrations_per_cm": [2153, 2161, 3018], "bonded_neighbours_Å": {"C23": "H159 1.10, Si11 1.93, Si27 1.93, Si12 1.97", "Si11": "C23 1.93, Si39 2.31, Si38 2.36, Si7 2.37"}, "loewdin_charges_e": {"C23": -0.82, "Si11": 0.33, "mean of all atoms": 0.04}, "gap_eV": {"r²SCAN+rVV10": 1.74, "HSE06-D3(BJ)": 2.22}, "dipole_e_Å": 0.31, "other_bonds_since_the_reactants": "Si7–Si11, Si11–Si38, Si11–Si39, Si12–C23, C23–Si27 and C23–H159 formed, and Si7–C23, Si11–Si12, Si11–Si27, Si11–H159, C23–Si38 and C23–Si39 parted"}]}, "structures": {"about": "Positions in Å of the reacting groups and the atoms that hold them, with the vacuum along +z. The slab is periodic in its plane, so two bonded atoms may be printed a cell apart. The minima and saddles are r²SCAN+rVV10's.", "the path's start": "Si7 7.98 4.06 14.81; Si11 7.98 7.12 14.81; Si12 10.36 7.38 15.12; C23 7.65 5.59 13.66; Si27 7.50 9.23 13.88; Si38 5.92 5.59 12.73; Si39 9.17 5.59 12.46; H159 7.27 6.91 16.11", "saddle 1": "Si7 7.96 3.98 14.80; Si11 8.06 7.50 15.23; Si12 10.45 7.44 15.17; C23 7.58 5.43 13.60; Si27 7.54 9.31 13.88; Si38 5.88 5.55 12.71; Si39 9.12 5.62 12.50; H159 7.24 6.22 14.99", "saddle 2": "Si7 7.99 3.89 14.91; Si11 8.09 7.17 14.99; Si12 10.45 7.43 15.10; C23 7.30 5.43 13.96; Si27 7.58 9.17 13.87; Si38 5.81 5.51 12.67; Si39 9.24 5.77 12.57; H159 6.56 5.60 14.76", "saddle 3": "Si7 8.47 4.17 15.37; Si11 7.68 5.78 13.77; Si12 10.27 7.08 15.22; C23 8.53 6.29 15.34; Si27 7.43 9.31 13.90; Si38 5.61 5.67 12.68; Si39 9.44 5.55 12.33; H159 7.91 6.63 16.18", "the path's end": "Si7 8.11 3.87 15.19; Si11 7.64 5.81 13.92; Si12 10.10 7.46 15.02; C23 8.15 7.46 14.79; Si27 7.64 9.10 13.92; Si38 5.63 5.64 12.68; Si39 9.33 5.57 12.36; H159 7.74 7.46 15.80"}, "run_times": ["r²SCAN+rVV10 relaxation in our DFT code, with the learned potential PET-MAD choosing the steps, 4 runs (160 atoms): 46 to 74 s each on 16 vCPUs (AMD EPYC).", "r²SCAN+rVV10 single point in our DFT code, with a search for lower electronic states, 21 runs (160 atoms): 69 to 1,008 s each on 16 vCPUs (AMD EPYC, Intel Xeon).", "search for the step's paths with the learned potential PET-MAD and D3(BJ) (160 atoms): 6,846 s on 16 vCPUs (Intel Xeon).", "r²SCAN+rVV10 search for saddles and their ends in our DFT code, with the learned potential PET-MAD choosing the steps, 2 runs (160 atoms): 2,514 to 8,804 s each on 16 vCPUs (AMD EPYC).", "rev-vdW-DF2 single point in our DFT code, with a search for lower electronic states (160 atoms): 82 s on 16 vCPUs (AMD EPYC).", "RPBE single point in our DFT code, with a search for lower electronic states (160 atoms): 52 s on 16 vCPUs (AMD EPYC).", "HSE06-D3(BJ) single point in our DFT code, with a search for lower electronic states (160 atoms): 22 s on one H200.", "rev-vdW-DF2 single points on 4 structures in our DFT code, with a search for lower electronic states (160 atoms): 559 s on 16 vCPUs (AMD EPYC).", "RPBE single points on 4 structures in our DFT code, with a search for lower electronic states (160 atoms): 371 s on 16 vCPUs (AMD EPYC).", "HSE06-D3(BJ) single points on 4 structures in our DFT code, with a search for lower electronic states (160 atoms): 73 s on one H200.", "r²SCAN+rVV10 force constants by finite differences in our DFT code, 5 runs (160 atoms): 779 to 1,781 s each on 16 vCPUs (AMD EPYC, Intel Xeon).", "single points of a molecule or a capped cluster in HSE06-D3(BJ), ωB97M-V, r²SCAN+rVV10, in a triple-zeta basis, in our DFT code, 4 runs (56 atoms): 117 to 172 s each on 16 vCPUs (AMD EPYC, Intel Xeon)."]}